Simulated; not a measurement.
{"formula": "CaMgPtSn", "space_group": "Cmc2_1", "property": "Bader charges", "method": {"name": "r²SCAN, with Bader's analysis of the density", "program": "our DFT code", "known_error": "In our tests on over 100 crystals, our DFT code's and VASP's mean charges of an element differed by 0.01 e in the median, and by about 0.3 e at most, in perchlorates, where our DFT code's match a calculation with all the electrons."}, "notes": ["A Bader charge is not an oxidation state: in a salt it's usually smaller, and in an alloy it also counts how the atoms share the space.", "Our own script averages the atoms' charges, and gives any maximum of the density on a bond between two like atoms of a non-metal or metalloid to those atoms.", "Electrons between the atoms, as in an electride, count as an atom's unless the density has a maximum there.", "The values leave out spin–orbit coupling."], "structure": {"cell": {"a": 4.422, "b": 10.315, "c": 7.779}, "sites": [["Ca", "4a", 0, 0.0629, 0], ["Mg", "4a", 0, 0.3412, 0.1944], ["Pt", "4a", 0, 0.2212, 0.5044], ["Sn", "4a", 0, 0.3571, 0.8038]], "relaxed_in": "r²SCAN", "starting_structure": "a calculated one from the Open Quantum Materials Database"}, "values": {"mean_charges_e": {"Ca": 1.38, "Mg": 1.49, "Pt": -2.22, "Sn": -0.64}, "mean_basin_volumes_Å3": {"Ca": 14.5, "Mg": 7.4, "Pt": 34.2, "Sn": 32.6}}, "ground_state": {"method": "r²SCAN", "program": "our DFT code", "energy_above_hull_meV_per_atom": 0, "magnetic_order": "none"}, "run_times": {"this_property": ["Our DFT code, r²SCAN single point with Bader charges (8 atoms, 540 k-points): 42 s on 4 vCPUs (AMD EPYC)."]}}